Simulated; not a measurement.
{"formula": "Y2CrO6", "space_group": "C2/c", "property": "band gap under pressure", "method": {"name": "r²SCAN, from cells of slightly less and more volume with the shape and atoms relaxed, at 0 K", "program": "dft", "known_error": "In our tests of r²SCAN on nine mostly stiff crystals without moments, the gap's dE/d ln V was on average 1.0 eV from the measured one and its dE/dP 7 meV per GPa, though a soft crystal's error per GPa can be many times that."}, "notes": ["The remaining notes are on the crystal's structure and ground state.", "The gap in r²SCAN is typically 20 to 30% too narrow, by our tests."], "structure": {"cell": {"a": 13.301, "b": 4.316, "c": 8.108, "beta": 108.49}, "sites": [["Y", "8f", 0.175, 0.0115, 0.0861], ["Cr", "4e", 0, 0.4571, 0.25], ["O", "8f", -0.0007, 0.2299, 0.4126], ["O", "8f", 0.1051, 0.3263, 0.8062], ["O", "8f", 0.2408, 0.4699, 0.6216]], "relaxed_in": "r²SCAN", "starting_structure": "a calculated one from the Open Quantum Materials Database"}, "values": {"gap_slope_with_pressure_meV_per_GPa": -22.1, "gap_slope_with_log_volume_eV": 2.78, "least_direct_gap_slope_with_log_volume_eV": 2.93, "hydrostatic_bulk_modulus_GPa": 126}, "ground_state": {"method": "r²SCAN", "program": "dft", "energy_above_hull_meV_per_atom": 0, "band_gap_eV": 2.08, "magnetic_order": "none"}, "notes_on_the_results": {"notes": ["With 2% less and more volume (steps of 0.02 in ln V), and the shape and atoms relaxed, the pressure changes by +2.64 and −2.40 GPa, which is a bulk modulus of 126 GPa. Each 1% of volume changes a by 0.40%, b by 0.25% and c by 0.37%, and the angles too.", "The r²SCAN gap changes by −56 meV when squeezed and by +55 meV when stretched, so dE/d ln V is 2.78 eV and dE/dP is −22.1 meV per GPa.", "The least direct gap changes by −56 meV when squeezed and by +61 meV when stretched, so its dE/d ln V is 2.93 eV and its dE/dP is −23.3 meV per GPa."]}, "run_times": {"this_property": ["r²SCAN relaxation in a fixed cell, 7 runs (18 atoms, 200 k-points): from 14 s (2 steps) to 36 s (5 steps) on 16 vCPUs (AMD EPYC), summing to 2.8 min.", "r²SCAN single point with band energies, 3 runs (18 atoms): from 7 s (60 k-points, bands at 61 k-points) to 9 s (48 k-points, bands at 62 k-points) on 16 vCPUs (AMD EPYC), summing to 25 s.", "Together these used 51 vCPU-minutes."]}}